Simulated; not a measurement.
{"formula": "BiMnVO5", "space_group": "P-1", "property": "core-level shift in X-ray photoemission", "of": {"line": "Bi 4f", "reference": "bismuth, in space group 166"}, "method": {"name": "r²SCAN without a U or spin–orbit coupling, with a core electron taken out of one atom in a supercell of 64 atoms, and the valence electrons relaxed (ΔSCF). Our own script subtracts the reference crystal's result", "program": "VASP 6.6.1, with our DFT code and pydefect 0.10.1 for a charged supercell's images", "known_error": "Our only tests on magnets were ten lines of Fe, Co, Ni, NiO, Co₃Sn₂S₂, CuBi₂O₄ and VN (to which r²SCAN gives moments), of which divalent Cu's lay 1.5 eV below the measured one, and the others from 0.7 below to 0.4 above, while in ionic oxides without moments most lines were about 1 eV too high."}, "notes": ["The hole leaves the supercell charged. The screening part includes a correction of +0.41 eV for its periodic images, with the electrons' permittivity of 4.6 to 5.5 that our DFT code gives in PBEsol+U.", "Counted from the valence band's top, as the known error's measurements of such crystals are too, a shift tells as much of that top as of the atom's charge. Counted from the Fermi level, as most spectra are, the line would lie higher by up to that top's real distance from the conduction band. The top is r²SCAN's, whose error differs between kinds of state, so a small shift between two crystals with unlike tops may be the functional's.", "A positive shift is a higher binding energy than the reference's. The initial-state part is from the level's depth in the ground state, and the screening part is positive where the hole is screened less well than in the reference. Satellites, vibrations and surfaces are left out.", "The level's depth is from the crystal's own cell, and the screening part from two runs of the supercell with the same settings, with the hole and without. There the hole's atom is a species of its own, and the others may have softer PAW files.", "The reference was calculated at its measured structure.", "The remaining notes are on the crystal's structure and ground state.", "In our tests on oxides, the gap in r²SCAN with a U missed measured ones by 0.5 eV on average, and was about as often too wide as too narrow.", "r²SCAN+U can choose the wrong magnetic order, or give one to a crystal that really has none."], "caution": "Some of these results are doubtful; see the notes after them.", "values": {"binding_energy_from_the_valence_band_top_eV": 158.47, "binding_energy_shift_eV": 1.47, "initial_state_part_eV": 0.24, "screening_part_eV": 1.23, "counted_from": "the valence band's top", "reference_counted_from": "the Fermi level"}, "structure": {"cell": {"a": 5.371, "b": 6.926, "c": 7.005, "alpha": 109.93, "beta": 107.81, "gamma": 96.54}, "sites": [["Bi", "2i", 0.0987, 0.2582, 0.0351], ["Mn", "2i", 0.3275, 0.868, 0.7252], ["V", "2i", 0.341, 0.3195, 0.6152], ["O", "2i", 0.0916, 0.2828, 0.3714], ["O", "2i", 0.2229, 0.1602, 0.7293], ["O", "2i", 0.2636, 0.9994, 0.0506], ["O", "2i", 0.3818, 0.7438, 0.4253], ["O", "2i", 0.4311, 0.5851, 0.7892]], "relaxed_in": "r²SCAN+U (U = 1.7 eV on Mn and 1 eV on V)", "starting_structure": "a calculated one from the Materials Project"}, "ground_state": {"method": "r²SCAN+U", "program": "our DFT code", "energy_above_hull_meV_per_atom": 0, "magnetic_order": "antiferromagnetic"}, "notes_on_the_results": {"notes": ["The spins were started in the crystal's antiferromagnetic order, but without its U. The reference, bismuth, is calculated with no moments allowed, so any shift includes what the moments themselves do.", "In the supercell of the reference, bismuth, the hole raises the Fermi level by 0.3 eV, so these energies may all be too low by up to that much."]}, "run_times": {"this_property": ["Our DFT code, PBEsol+U DFPT permittivity and Born charges with their ground state (32 atoms, 48 k-points, further k-points of its own for the field's response, spin-polarised): 2.7 min on 16 vCPUs (AMD EPYC).", "pydefect, image-charge correction: 2 s on 4 vCPUs (AMD EPYC).", "Its runs, timed or not, include those on its reference."]}}